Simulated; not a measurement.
{"formula": "C7H3NO5W", "space_group": "P2_1/c", "property": "orbital make-up of the electronic states", "method": {"name": "r²SCAN+rVV10, with Löwdin's projections of the states", "program": "our DFT code", "known_error": "In our tests on 61 crystals, our DFT code and VASP agreed within 0.05 eV on a centre and 1 point on a share nine times in ten, but another choice of orbitals often changes a share by 10 to 60% of itself, and typically moves a centre by 0.1 eV, or by 0.3 for an early metal's d and 0.7 for a metal's p."}, "notes": ["Our DFT code projects the states on free atoms' orbitals, made orthogonal by Löwdin's method, and our own script averages over energy, so counts and shares are approximate.", "A shell's centre is the mean energy of the middle 80% of its filled states, over all its element's atoms, and its marks are the means around their 10% and 90% points. Its count includes its share of the bonds, so a formally empty shell has one too.", "What a shell has below the lowest energy that is counted, as in the 2s bands of N, O and F, is left out, so its count can be short.", "Energies are from the valence-band top, and states are counted down to −12 eV. A shell may have gaps between its marks, so its centre is a mean and needn't be a level. Weight in a distant band can pull a mark far out, and the centre too.", "The shares of the highest filled and the lowest empty state are means over any states that are degenerate with them. Those within 0.3 eV can differ, since a flatter band nearby can outweigh that state.", "The rest of the states lies in shells that aren't named, such as most elements' outer s, or in no orbital, as between the atoms. Most metals' empty p shells aren't projected on, so their neighbours' counts and shares take in part of that weight.", "These states are calculated without spin–orbit coupling, which would split W 5d.", "The remaining notes are on the crystal's structure and ground state.", "In a crystal of molecules, the gap in r²SCAN+rVV10 was typically 35 to 45% narrower than by G₀W₀ in our tests."], "structure": {"cell": {"a": 5.501, "b": 13.233, "c": 13.007, "beta": 102.12}, "sites": [["W", "4e", 0.1724, 0.1246, 0.2989], ["C", "4e", 0.0208, 0.1196, 0.4302], ["C", "4e", 0.0692, 0.5223, 0.2704], ["C", "4e", 0.0694, 0.7362, 0.2615], ["C", "4e", 0.2321, 0.6312, 0.5436], ["C", "4e", 0.3117, 0.1295, 0.1667], ["C", "4e", 0.4193, 0.0126, 0.3604], ["C", "4e", 0.4156, 0.7045, 0.5896], ["O", "4e", 0.0703, 0.6172, -0.0017], ["O", "4e", 0.2103, 0.0367, 0.814], ["O", "4e", 0.2112, 0.7029, 0.7971], ["O", "4e", 0.3775, 0.1296, 0.0882], ["O", "4e", 0.4439, 0.05, 0.6058], ["N", "4e", 0.4398, 0.2361, 0.3732], ["H", "4e", 0.0761, 0.6323, 0.5835], ["H", "4e", 0.165, 0.6485, 0.4604], ["H", "4e", 0.3162, 0.5561, 0.5504]], "relaxed_in": "r²SCAN+rVV10", "starting_structure": "a measured one from the Crystallography Open Database"}, "values": {"filled_shells": {"W 5d": {"electrons_per_atom": 5.1, "centre_eV": -2.31, "lower_mark_eV": -7.6, "upper_mark_eV": -0.1}, "C 2p": {"electrons_per_atom": 2.3, "centre_eV": -5.87, "lower_mark_eV": -7.7, "upper_mark_eV": -2.8}, "O 2p": {"electrons_per_atom": 4.4, "centre_eV": -6.32, "lower_mark_eV": -8.9, "upper_mark_eV": -3.5}, "N 2p": {"electrons_per_atom": 3.6, "centre_eV": -4.86, "lower_mark_eV": -7.6, "upper_mark_eV": -3.7}, "H 1s": {"electrons_per_atom": 0.6, "centre_eV": -6.27, "lower_mark_eV": -8.2, "upper_mark_eV": -3.8}}, "shares_within_0.3_eV_of_the_valence_band_top_percent": {"W 5d": 53, "O 2p": 24, "C 2p": 21, "H 1s": 1, "the rest": 1}, "shares_within_0.3_eV_of_the_conduction_band_bottom_percent": {"C 2p": 63, "O 2p": 28, "W 5d": 2, "N 2p": 1, "the rest": 7}, "shares_of_the_highest_filled_state_percent": {"W 5d": 56, "O 2p": 23, "C 2p": 19, "H 1s": 1, "the rest": 1}, "shares_of_the_lowest_empty_state_percent": {"C 2p": 62, "O 2p": 28, "N 2p": 1, "W 5d": 1, "H 1s": 1, "the rest": 7}}, "ground_state": {"method": "r²SCAN+rVV10", "program": "our DFT code", "energy_above_hull_meV_per_atom": 441, "magnetic_order": "none"}, "run_times": {"this_property": ["Our DFT code, r²SCAN+rVV10 single point with density of states (68 atoms, 45 k-points, 275-point k-mesh for the density of states): 5.2 min on 16 vCPUs (Intel Xeon)."]}}